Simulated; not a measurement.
{"film": "phosphosilicate glass with one P to eight Si", "guest": "Rh", "charge": "+1", "method": "Plane-wave PAW DFT in our DFT code, at Γ, in fixed periodic cells with one added atom of the guest. Many starts were proposed by a learned potential, and r²SCAN found every structure here, with a cutoff of 330 eV, coarse grids and a held total spin. Energies are single points at those structures, with a free spin and the program's search for lower electronic states, in r²SCAN, r²SCAN+rVV10 and PBEsol at 570 eV, and in HSE06 and DD-PBE0 at 510 eV. (The cutoffs are smooth, and the program's warnings quote their upper ends, 10% higher.) Another method may prefer another site, spin or path than r²SCAN's. DD-PBE0 is PBE0 with 1/ε∞ of exact exchange, here 0.46. A full shell with a wide gap was tested for a magnetic state only in r²SCAN. There is no spin–orbit coupling, and no thermal or zero-point term. A cell's highest filled and lowest empty Kohn–Sham levels are given where they lie at the guest, shifted for its images, which can put them outside the gap.", "cells": "The film is modelled by 5 periodic cells, with no surface, which were chosen from 12 for a low energy and a wide gap. Each was built from chosen groups, with no dangling bond, by Wooten, Winer and Weaire's bond switching on our own rough springs, at a chosen 2.2 g/cm³, so its chemistry is assumed, and a deposited film has more defects. The learned potential PET-MAD-S 1.6 then relaxed each, with or without a brief anneal, and kept whichever of 50 or more local disturbances lowered it, and r²SCAN+rVV10 relaxed it to zero stress. This record uses 3 of them.", "check_against_measurements": "r²SCAN's barrier of Cu⁺ is twice a tracer's 0.5 eV in a CVD glass with 4% P (Gupta et al., Appl. Phys. Lett., 1992), whose prefactor is too low for a hop in the bulk. In the method's main check, which it missed, singly charged ions' barriers in SiO₂ and As₂Se₃ were about a quarter too low.", "known_errors": "Cells' barriers scatter by a median 21% of their mean. A missed chain leaves a barrier too high, and a missed site too low. Searched twice as hard from another seed, 11 barriers under 2.8 eV moved by a mean of 7% (37% at worst). Higher ones are usually too high: 11 moved by a mean of 12% (39% at worst), mostly downwards. The RPA, at r²SCAN's structures, differed from 113 full shells' barriers by a mean of 4%, and VASP's r²SCAN from 14 barriers by 1%. In cells four times as large, 9 barriers at charge +1 moved by a mean of 1.4%, and 3 other saddles weren't found again. Real films have rarer and deeper traps, and other defects, than a few small cells do.", "film_alone": {"atoms_in_a_cell": {"Si": 32, "P": 4, "O": 74}, "density_g_per_cm3": 2.31, "r²SCAN_permittivity_at_Γ_as_a_median_of_three_cells": {"static": 4.0, "optical": 2.19}, "gap_at_Γ_eV": {"r²SCAN": 6.0, "r²SCAN+rVV10": 5.88, "PBEsol": 5.3, "HSE06": 7.1, "DD-PBE0": 10.04}}, "definitions": "A cell's barrier is the highest top on the lowest chain of hops found that takes the guest from its lowest site to a site at least 10 Å away, and counts from the lowest site. The search, in r²SCAN, pulled the guest from the low sites in many directions, ran elastic bands between some of them, converged the saddles that mattered, and relaxed to both sides of each. The other methods were run only at the first site and r²SCAN's one or two highest tops, so they can miss their own highest. It's that atom's own barrier, with no field and no other defect. The charge is the whole cell's, and the barrier has no correction for its images. The film's strain energy is that of its atoms as they stand, with the guest taken away, over the untouched film. Its lasting change compares the last site with the first, each emptied and relaxed. Two of the film's atoms count as bonded up to 0.33 Å over their covalent radii's sum, unless both are Si, Ge, B or P and they share two or more N, O or C neighbours. A bond is listed as broken or made only if their distance also changes by over 0.5 Å, and a metal's contacts with metals, Si or Ge aren't listed.", "this_charge's_mean_energy_over_the_stablest_at_mid-gap_eV": {"HSE06": 0.0}, "mean_barrier_eV": {"r²SCAN": 1.23, "r²SCAN+rVV10": 1.24, "PBEsol": 1.11, "HSE06": 1.23, "DD-PBE0": 1.32}, "methods_spread_percent_of_r²SCAN's": 17, "methods_agree_on_the_cells'_order": true, "rates": {"about": "log₁₀ of the rate a second of such a move, from each method's mean barrier, with an assumed prefactor of 10¹³ a second, no field, and the film and the charge unchanged. An error of 0.2 eV is 1.5 powers of ten at 400 °C.", "100 °C": {"r²SCAN": -3.6, "r²SCAN+rVV10": -3.7, "PBEsol": -2.0, "HSE06": -3.6, "DD-PBE0": -4.8, "r²SCAN's_slowest_and_fastest_cells": [-7.0, -1.7]}, "400 °C": {"r²SCAN": 3.8, "r²SCAN+rVV10": 3.7, "PBEsol": 4.7, "HSE06": 3.8, "DD-PBE0": 3.1, "r²SCAN's_slowest_and_fastest_cells": [1.9, 4.8]}}, "by_cell": {"cell 1": {"search": "220 pulls and 11 bands met 53 sites and 13 converged saddles, in 4,830 force calls, of which the last 3,834 gained little or nothing.", "barrier_eV": {"r²SCAN": 1.09, "r²SCAN+rVV10": 1.09, "PBEsol": 0.96, "HSE06": 1.05, "DD-PBE0": 1.1}, "r²SCAN": {"lowest_site": {"film's_bonds_changed": "none", "neighbours_Å": "O 2.21, O 2.43, O 2.46", "guest's_Bader_charge_e": 0.77, "cell's_moment_μB": 2.0, "guest's_Hirshfeld_moment_μB": 1.84, "highest_filled_level": {"over_the_film's_valence_edge_eV": 1.41, "share_on_the_guest": 0.88}, "lowest_empty_level": {"over_the_film's_valence_edge_eV": 3.2, "share_on_the_guest": 0.9}, "film's_strain_energy_eV": 0.41, "atoms_within_3.6_Å_of_the_guest_xyz": "O 0.39 2.06 -0.68; O -1.02 -2.05 0.81; O 2.22 -1.02 0.28; O 1.82 0.89 1.95; O -1.56 -1.79 -1.63; O -2.20 -0.17 2.13; Si -1.56 -1.66 2.32; Si 2.98 -0.11 1.43; Si -1.59 -2.91 -0.45; O -1.00 0.18 -3.31; Si 2.94 -1.50 -1.11; P 0.37 3.07 -1.77; Si -3.12 0.99 1.48; O -3.53 0.69 -0.07"}, "highest_top": {"distance_from_the_lowest_site_Å": 1.2, "film's_bonds_changed_since_then": "none", "neighbours_Å": "O 2.12, O 2.16", "guest's_Bader_charge_e": 0.75, "cell's_moment_μB": 2.0, "guest's_Hirshfeld_moment_μB": 1.84, "highest_filled_level": {"over_the_film's_valence_edge_eV": 1.06, "share_on_the_guest": 0.86}, "lowest_empty_level": {"over_the_film's_valence_edge_eV": 2.47, "share_on_the_guest": 0.92}, "film's_strain_energy_eV": 0.62, "atoms_within_3.6_Å_of_the_guest_xyz": "O 2.12 0.07 -0.06; O -1.85 -1.02 0.42; O 1.43 1.91 1.58; Si -2.20 -0.53 1.95; O -0.86 -0.63 2.83; Si -2.23 -1.93 -0.89; O 1.63 -1.46 -2.17; Si 2.64 -0.37 -1.56; Si 2.72 1.06 1.12; O -2.19 -0.84 -2.09; O -2.68 1.00 1.77; O 0.01 3.19 -1.07; O -1.15 -3.10 -1.20"}, "hops": [{"top_eV": 1.09, "neighbours_at_the_top_Å": "O 2.12, O 2.16", "next_site_eV": 0.24, "neighbours_there_Å": "O 2.24, O 2.29, O 2.38, O 2.46", "guest_moves_Å": 3.4, "film's_largest_move_Å": 0.3}, {"top_eV": 0.59, "neighbours_at_the_top_Å": "O 2.20, O 2.46, O 2.52", "next_site_eV": 0.13, "neighbours_there_Å": "O 2.17, O 2.32, O 2.39", "guest_moves_Å": 5.2, "film's_largest_move_Å": 0.4, "lesser_sites_passed": 2}, {"top_eV": 0.5, "top_is": "a site with next to no barrier beside it", "neighbours_at_the_top_Å": "O 2.09, O 2.16", "next_site_eV": 0.11, "neighbours_there_Å": "O 2.18, O 2.20, O 2.39, O 2.55", "guest_moves_Å": 3.2, "film's_largest_move_Å": 0.4, "lesser_sites_passed": 2}, {"top_eV": 0.86, "neighbours_at_the_top_Å": "O 2.05, O 2.17, O 2.64", "next_site_eV": 0.32, "neighbours_there_Å": "O 2.09, O 2.30, O 2.46", "guest_moves_Å": 3.3, "film's_largest_move_Å": 0.7}], "film's_bonds_changed_at_the_end": "none", "lasting_change_in_the_film_eV": 0.0}}, "cell 2": {"search": "393 pulls and 35 bands met 78 sites and 19 converged saddles, in 9,313 force calls, of which the last 3,823 gained little or nothing.", "barrier_eV": {"r²SCAN": 1.13, "r²SCAN+rVV10": 1.17, "PBEsol": 1.18, "HSE06": 1.11, "DD-PBE0": 1.13}, "r²SCAN": {"lowest_site": {"film's_bonds_changed": "none", "neighbours_Å": "O 2.19, O 2.28, O 2.50, O 2.54", "guest's_Bader_charge_e": 0.75, "cell's_moment_μB": 2.0, "guest's_Hirshfeld_moment_μB": 1.82, "highest_filled_level": {"over_the_film's_valence_edge_eV": 1.49, "share_on_the_guest": 0.88}, "lowest_empty_level": {"over_the_film's_valence_edge_eV": 3.41, "share_on_the_guest": 0.9}, "film's_strain_energy_eV": 0.36, "atoms_within_3.6_Å_of_the_guest_xyz": "O -1.26 -0.44 -1.73; O 1.14 0.38 1.94; O -1.90 -1.28 0.98; O -1.04 2.29 -0.35; O -0.57 -2.89 -0.61; O 0.86 1.98 -2.16; Si -2.47 -0.19 2.06; Si -0.62 2.55 -1.90; O -2.78 1.17 1.27; Si 0.32 -0.23 3.25; Si -2.00 -2.64 0.11; O -1.25 0.03 3.10; P -2.08 0.27 -2.74; Si 2.70 0.96 1.96; Si -2.42 2.51 0.51"}, "highest_top": {"distance_from_the_lowest_site_Å": 7.2, "film's_bonds_changed_since_then": "none", "neighbours_Å": "O 2.28, O 2.33, O 2.60", "guest's_Bader_charge_e": 0.78, "cell's_moment_μB": 2.0, "guest's_Hirshfeld_moment_μB": 1.85, "highest_filled_level": {"over_the_film's_valence_edge_eV": 0.7, "share_on_the_guest": 0.9}, "lowest_empty_level": {"over_the_film's_valence_edge_eV": 2.7, "share_on_the_guest": 0.9}, "film's_strain_energy_eV": 0.41, "atoms_within_3.6_Å_of_the_guest_xyz": "O 1.95 -1.04 -0.55; O 0.08 1.82 -1.45; O 1.87 0.02 1.81; O 0.06 -0.20 -2.90; Si 2.92 -0.45 0.64; P -0.56 1.12 -2.75; O -1.33 0.70 2.97; Si 1.77 -2.46 -1.42; O 0.24 -2.88 -1.74; O -2.09 1.09 -2.43; O 0.17 -1.40 3.23; Si 0.03 3.44 -1.03"}, "hops": [{"top_eV": 0.74, "neighbours_at_the_top_Å": "O 2.15, O 2.17", "next_site_eV": 0.35, "neighbours_there_Å": "O 2.17, O 2.28, O 2.44, O 2.48, O 2.64", "guest_moves_Å": 3.0, "film's_largest_move_Å": 0.2}, {"top_eV": 1.11, "neighbours_at_the_top_Å": "O 2.09, O 2.24, Si 2.51, O 2.51, O 2.54", "next_site_eV": 0.63, "neighbours_there_Å": "O 2.27, O 2.31, O 2.35", "guest_moves_Å": 3.5, "film's_largest_move_Å": 0.5, "lesser_sites_passed": 2}, {"top_eV": 1.13, "neighbours_at_the_top_Å": "O 2.28, O 2.33, O 2.60", "next_site_eV": 0.87, "neighbours_there_Å": "O 2.33, O 2.44, O 2.45, O 2.52", "guest_moves_Å": 4.0, "film's_largest_move_Å": 0.4, "lesser_sites_passed": 2}, {"top_eV": 1.08, "neighbours_at_the_top_Å": "O 2.25, O 2.29, O 2.40", "next_site_eV": 0.95, "neighbours_there_Å": "O 2.17, O 2.21, O 2.56", "guest_moves_Å": 1.2, "film's_largest_move_Å": 0.2}, {"top_eV": 1.1, "neighbours_at_the_top_Å": "O 2.25, O 2.28, O 2.39, O 2.64", "next_site_eV": 0.87, "neighbours_there_Å": "O 2.26, O 2.37, O 2.49, O 2.67", "guest_moves_Å": 1.2, "film's_largest_move_Å": 0.2}], "film's_bonds_changed_at_the_end": "none", "lasting_change_in_the_film_eV": 0.0}}, "cell 3": {"search": "360 pulls and 17 bands met 105 sites and 19 converged saddles, in 8,857 force calls, of which the last 3,956 gained little or nothing.", "barrier_eV": {"r²SCAN": 1.48, "r²SCAN+rVV10": 1.47, "PBEsol": 1.2, "HSE06": 1.53, "DD-PBE0": 1.72}, "r²SCAN": {"lowest_site": {"film's_bonds_changed": {"broken": {"Si–O": 1}, "made": {"Si–O": 1}}, "neighbours_Å": "O 2.17, O 2.24, O 2.31, O 2.43, O 2.67", "guest's_Bader_charge_e": 0.75, "cell's_moment_μB": 2.0, "guest's_Hirshfeld_moment_μB": 1.78, "highest_filled_level": {"over_the_film's_valence_edge_eV": 2.24, "share_on_the_guest": 0.86}, "lowest_empty_level": {"over_the_film's_valence_edge_eV": 4.2, "share_on_the_guest": 0.85}, "film's_strain_energy_eV": 0.44, "atoms_within_3.6_Å_of_the_guest_xyz": "O -1.29 -0.21 1.73; O 1.64 -0.08 1.52; O 1.41 0.76 -1.66; O -0.40 2.40 0.14; O -0.63 -0.64 -2.52; Si 0.48 0.47 -2.98; P 2.55 1.08 1.52; P -1.20 -1.22 2.80; Si 3.00 0.61 -1.32; Si 0.89 3.26 0.62; O -1.63 -3.04 0.14; O 1.82 2.45 1.70; O 1.08 -3.32 0.03; O 0.18 -1.93 2.94; Si -1.92 2.97 0.36; O 3.32 1.26 0.17; O -2.98 1.96 -0.29"}, "highest_top": {"distance_from_the_lowest_site_Å": 4.1, "film's_bonds_changed_since_then": "none", "neighbours_Å": "O 2.19, O 2.23, O 2.25, O 2.34", "guest's_Bader_charge_e": 0.69, "cell's_moment_μB": 2.0, "guest's_Hirshfeld_moment_μB": 1.72, "highest_filled_level": {"over_the_film's_valence_edge_eV": 1.45, "share_on_the_guest": 0.83}, "lowest_empty_level": {"over_the_film's_valence_edge_eV": 2.98, "share_on_the_guest": 0.82}, "film's_strain_energy_eV": 0.73, "atoms_within_3.6_Å_of_the_guest_xyz": "O -0.46 0.50 2.08; O -1.62 1.52 -0.13; O 1.92 -0.13 -1.18; O -0.45 -2.30 0.06; Si 1.19 -0.38 -2.63; P -0.86 2.79 -0.12; Si -0.80 -2.38 -1.56; O 0.03 0.72 -2.88; O 0.42 -1.79 -2.46; Si -1.91 -0.22 2.42; O 0.12 2.88 1.12; Si 0.27 1.91 2.47; O -0.02 2.94 -1.43; O -2.23 -1.66 -1.84; O -3.10 -0.16 1.32; O -1.48 -1.77 2.50; Si 3.18 0.87 -0.85; Si -0.82 -2.92 1.56; O 3.26 1.04 0.73"}, "hops": [{"top_eV": 1.48, "neighbours_at_the_top_Å": "O 2.19, O 2.23, O 2.25, O 2.34", "next_site_eV": 0.53, "neighbours_there_Å": "O 2.19, O 2.37, O 2.45, O 2.48, O 2.56", "guest_moves_Å": 6.1, "film's_largest_move_Å": 1.2, "lesser_sites_passed": 3}, {"top_eV": 1.18, "neighbours_at_the_top_Å": "O 2.18, O 2.31, O 2.43", "next_site_eV": 0.9, "neighbours_there_Å": "O 2.26, O 2.35, O 2.37, O 2.68", "guest_moves_Å": 5.4, "film's_largest_move_Å": 1.5, "lesser_sites_passed": 4}], "film's_bonds_changed_at_the_end": "none", "lasting_change_in_the_film_eV": 0.0}}}, "doubts": ["Some of these results are doubtful; see the notes after them."], "notes_on_the_results": {"doubts": ["At the highest top in cell 1, the program questions the state or energy in PBEsol (changed_orbitals)."]}, "run_times": ["further relaxations at one charge, in r²SCAN at the searches' cutoff, in our DFT code, 3 runs (111 atoms): 131 to 166 s each on one H100.", "a stretch of the search for hops, in r²SCAN at the searches' cutoff, in our DFT code, 3 runs (111 atoms): 1,851 to 3,787 s each on one H100.", "bands that could complete a lower chain, in r²SCAN at the searches' cutoff, in our DFT code, 3 runs (111 atoms): 82 to 116 s each on one H100.", "single points in r²SCAN, with the search for lower states, in our DFT code, 9 runs (110 to 111 atoms): 91 to 1,450 s each on 8 vCPUs (AMD EPYC 9755, Intel Xeon).", "single points in r²SCAN, then r²SCAN+rVV10, then PBEsol, with the search for lower states, in our DFT code, 7 runs (111 atoms): 193 to 622 s each on 8 vCPUs (AMD EPYC 9755, Intel Xeon).", "single points in HSE06, then DD-PBE0, with the search for lower states, in our DFT code, 7 runs (111 atoms): 34 to 58 s each on one H100.", "relaxations of the film with the guest taken out, in r²SCAN at the searches' cutoff, in our DFT code, 3 runs (110 atoms): 138 to 307 s each on 4 vCPUs (AMD EPYC 9755, Intel Xeon)."]}